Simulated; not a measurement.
{"property": "hyperfine couplings of a paramagnetic defect, as ESR and ENDOR would see them", "host": "hexagonal La₂O₃", "formula": "La2O3", "defect": "Al on a site of La next to F on a site of O", "symbol": "Al_La–F_O", "charge": 0, "spin_S": "1/2", "lies_on": "site 1 of O's 2 kinds (6 La at a mean 2.73 Å in the crystal)", "method": "Every coupling is calculated by DFT, and not measured, in the plane-wave PAW program VASP 6.6.1 (a patched build), with the tensors as in Szász, Hornos, Marsman and Gali (Phys. Rev. B 88, 075202). Each is under its method's name: the screened hybrid HSE06; DD-PBE0, an unscreened hybrid with a share of 1/ε∞ = 0.225 of exact exchange (with ε∞ from r²SCAN in our DFT code); the meta-GGA r²SCAN; or the GGA PBEsol. With less exact exchange a trapped carrier tends to spread further. The cell has 120 sites, on r²SCAN's lattice from our DFT code, with the Γ point alone, a cutoff of 400 eV and the PAW files Al_GW, F, La_GW and O. The starting structure and the spin came from an earlier search over sites, shapes and spins, in r²SCAN and HSE06 in our DFT code. HSE06 relaxed it at that spin, aiming at forces under 0.05 eV/Å. Each method was then made self-consistent at that one structure and spin, from HSE06's orbitals. The contact term includes VASP's perturbative term for the core's polarisation at F and O, which VASP finds with a GGA's potential in every method. It leaves out the frozen core's polarisation at Al and La. No quadrupole coupling is given for La, as the field gradient there depends too much on the PAW file or on spin–orbit coupling. The calculation is scalar-relativistic, with no spin–orbit coupling, and so has no g shift and no orbital term. It has no vibrations either. Nuclear spins, moments and abundances are from EasySpin's table, after Stone (IAEA INDC(NDS)-0658 and 0650).", "lab_check": "For nuclei other than transition-metal guests' own, the method passed its check against 73 measured couplings of 45 centres: HSE06's median error in a coupling's size was 7%, with 65 within 30%. DD-PBE0's was 7%, r²SCAN's 10% and PBEsol's 19%. HSE06's median error in 16 measured quadrupole couplings' sizes was 8%, and 58 of 71 centres had the point group of their source's model. Signs weren't checked, and many of the measured values were read from abstracts or from others' tables. Another 8 measured centres have no finished calculation.", "known_error": "In tests in HSE06 on a few centres, the largest coupling of the atom with the most spin changed by up to 7% in a cell twice as large (5 centres, in SiC, AlN, Si₃N₄ and HfO₂), by up to 3% with a higher cutoff and finer grids (9 centres), and by under 1% when relaxed further (10). In the first two of those tests, weaker couplings changed by up to 11% and 6%. All of those were at the Γ point. For five more centres in smaller cells of InGaZnO₄, In₂O₃ and ZnO, three of them at a mean-value point, the higher cutoff and finer grids changed none by over 4%. In narrower gaps the spin reaches further, and the errors are larger: for Se⁺ in Si, in PBEsol, 512 sites on a mesh changed the nearest Si's coupling by about 20%, and a weaker one by over a factor of two. Each PAW file was tested on a few small radicals or free ions, against all-electron X2C in PySCF in the same functional, with the coupling's operator by our own code. Each isotope below has VASP's error in a for the worst test with s-like spin, and for the worst with pure p or d spin, whose a comes from polarisation alone, where there was such a test. Those errors are percentages of the all-electron HSE06 value, and a positive one lies on the side away from zero. With p or d spin, much of r²SCAN's and PBEsol's difference from HSE06 in a is this error in the core's treatment, so b and the atoms' spins compare the functionals more fairly. The field gradients weren't tested in that way. Quadrupole couplings of B, Zn, Ga, Ge and In may be somewhat off. Searching 61 defects again, with three times the random moves, found a lower state at 7 of their 183 stable charges (4%).", "definitions": "Couplings are for H = S·A·I, with the state's whole spin S, and include the sign of the isotope's magnetic moment. The isotropic part a is the contact term. The axial part b is half of the dipolar principal value of largest size, so an axial tensor has a + 2b along its axis and a − b across it. At g = 2, 28.0 MHz splits a line by 1 mT. Vzz is the electric field gradient's principal value of largest size, and η is |Vxx − Vyy|/|Vzz|. In the methods other than HSE06, b and Vzz are from the principal values whose axes lie nearest to HSE06's. An atom's spin is the net spin, in electrons, of all the space that is nearer to it than to any other atom, so a vacancy's is shared among its neighbours. The parts by angular momentum are those within its PAW sphere, which misses much of a diffuse orbital and can take in some of a neighbour's. Places are in Å from the defect's middle. They and the axes are in the Cartesian frame of the primitive cell below. A small v is a vacancy.", "notes": ["In HSE06 30% of the net spin lies on the half of the cell's atoms that are furthest from the defect and from its main spins, so the cell is too small for this state, and its couplings would be quite different in a real crystal.", "The quadrupole coupling of Al may be somewhat too small, through its PAW file."], "structure_in_HSE06": {"in_words": "One Al lies 0.88 Å from a 7-fold site of La, with 4 O at 1.79 to 1.81 Å. One F lies on a 6-fold site of O, with 5 La at 2.56 to 2.91 Å and 6 O at 2.94 to 3.21 Å. Those two atoms are 3.52 Å apart.", "atoms_as_element_x_y_z_spin": ["Al -0.01 -1.26 -1.22 0.00", "F 0.01 1.26 1.22 0.00", "O 1.51 -0.36 -0.94 0.05", "O 0.00 -3.04 -0.98 0.00", "O -1.54 -0.35 -0.97 0.00", "O 0.03 -1.24 -3.03 0.00", "La 0.01 3.37 2.69 0.00", "La -1.95 2.09 -0.39 0.00", "La 2.02 2.04 -0.45 0.14", "La 2.05 -0.22 2.65 0.00", "La -2.02 -0.22 2.67 0.00", "O 1.94 2.11 3.28 0.00", "O -1.92 2.09 3.29 0.00", "O 0.01 3.26 -1.00 0.00", "O 0.01 -1.23 3.25 0.00", "La -1.98 -0.11 -3.58 0.00", "La 0.02 -3.54 -3.59 0.00", "La 2.07 -0.07 -3.49 0.11", "O -2.29 -2.53 1.29 0.00", "O 2.29 -2.54 1.30 0.00", "O -1.93 4.39 1.16 0.00", "O 1.96 4.47 1.20 0.00", "O -3.75 0.89 1.06 0.00", "O 3.81 0.90 1.11 0.03"]}, "spin_on_all_atoms_by_element": {"HSE06": {"Al": 0.0, "F": 0.0, "La": 0.54, "O": 0.45}, "DD-PBE0": {"Al": 0.0, "F": 0.0, "La": 0.54, "O": 0.45}, "r²SCAN": {"Al": 0.0, "F": 0.0, "La": 0.56, "O": 0.43}, "PBEsol": {"Al": 0.0, "F": 0.0, "La": 0.58, "O": 0.42}}, "isotopes": {"²⁷Al": {"I": "5/2", "γ/2π_MHz/T": 11.103, "Q_barn": 0.1466, "natural_abundance_percent": 100.0, "tests_on_radicals": {"with s-like spin": {"all_electron_a_in_HSE06_MHz": 640, "VASP's_error_percent": {"HSE06": -1, "r²SCAN": -5, "PBEsol": 0}}, "with pure p spin": {"all_electron_a_in_HSE06_MHz": -118, "VASP's_error_percent": {"HSE06": 4, "r²SCAN": 11, "PBEsol": -4}}, "VASP's_error_in_b_in_HSE06_percent": 0}}, "¹⁹F": {"I": "1/2", "γ/2π_MHz/T": 40.078, "natural_abundance_percent": 100.0, "tests_on_radicals": {"with s-like spin": {"all_electron_a_in_HSE06_MHz": 999, "VASP's_error_percent": {"HSE06": -1, "r²SCAN": 7, "PBEsol": 0}}, "with pure p spin": {"all_electron_a_in_HSE06_MHz": 153, "VASP's_error_percent": {"HSE06": 32, "r²SCAN": 205, "PBEsol": 59}}, "VASP's_error_in_b_in_HSE06_percent": 1}}, "¹³⁹La": {"I": "7/2", "γ/2π_MHz/T": 6.061, "Q_barn": 0.2, "natural_abundance_percent": 99.91, "tests_on_radicals": {"with pure d spin": "none", "with s-like spin": {"all_electron_a_in_HSE06_MHz": 2920, "VASP's_error_percent": {"HSE06": -8, "r²SCAN": -11, "PBEsol": -17}}, "VASP's_error_in_b_in_HSE06_percent": -2}}, "¹⁷O": {"I": "5/2", "γ/2π_MHz/T": -5.774, "Q_barn": -0.0256, "natural_abundance_percent": 0.038, "tests_on_radicals": {"with s-like spin": {"all_electron_a_in_HSE06_MHz": -275, "VASP's_error_percent": {"HSE06": 3, "r²SCAN": 15, "PBEsol": 6}}, "with pure p spin": {"all_electron_a_in_HSE06_MHz": -58.8, "VASP's_error_percent": {"HSE06": 5, "r²SCAN": 69, "PBEsol": 19}}, "VASP's_error_in_b_in_HSE06_percent": 2}}}, "about_the_shells": "No symmetry was imposed on the runs. The approximate point group has those of the crystal's operations that keep the nearby atoms within 0.07 Å (0.2 Å in a flexible network, if its bonds match), and the main spins and their couplings within 15%, in HSE06 or on a mesh if one was run. Spins and tensors are averaged over it, since the supercell and its k-point often have less symmetry than the defect. Where they split like nuclei by more than that, the group found is too low. A shell is the nuclei of one element that lie about as far from the defect's middle and whose principal values match within about 5% of the largest, by symmetry or by chance. Its values are their mean, and its place, neighbours and axis are those of one of them. Only the defect's own atoms, those with the most spin and the most strongly coupled are given, and none that lies nearly as close to the defect's image in the next cell. The values are for one frozen structure, whose spin can be gathered on fewer atoms than ESR finds. A real centre that hops or tunnels between like distortions shows their average, and one on another of the host's sites may differ.", "approximate_point_group": "C1", "shells": [{"nucleus": "²⁷Al", "count": 1, "role": "the defect's own", "place_Å": "-0.01 -1.26 -1.22", "from_the_nearest_atom_with_the_most_spin_Å": 3.95, "neighbours": "4 O at 1.79 to 1.81 Å", "spin_on_each_atom": {"HSE06": 0.004, "DD-PBE0": 0.004, "r²SCAN": 0.004, "PBEsol": 0.004}, "spin_in_its_sphere_in_HSE06": {"s": 0.002, "p": 0.001, "d": 0.001}, "isotropic_a_MHz": {"HSE06": 15.3, "DD-PBE0": 15.4, "r²SCAN": 13.9, "PBEsol": 15.3}, "axial_b_MHz": {"HSE06": 0.36, "DD-PBE0": 0.36, "r²SCAN": 0.37, "PBEsol": 0.26}, "principal_values_in_HSE06_MHz": [16.1, 15.1, 14.9], "axis_of_b_in_HSE06": "0.78 0.51 0.36", "quadrupole_coupling_eQVzz/h_MHz": {"HSE06": 8.17, "DD-PBE0": 8.14, "r²SCAN": 7.81, "PBEsol": 7.87}, "η_in_HSE06": 0.11}, {"nucleus": "¹⁹F", "count": 1, "role": "the defect's own", "place_Å": "0.01 1.26 1.22", "from_the_nearest_atom_with_the_most_spin_Å": 2.72, "neighbours": "5 La at 2.56 to 2.91 Å and 1 O at 2.94 Å", "spin_on_each_atom": {"HSE06": 0.002, "DD-PBE0": 0.002, "r²SCAN": 0.002, "PBEsol": 0.002}, "isotropic_a_MHz": {"HSE06": 5.59, "DD-PBE0": 5.65, "r²SCAN": 6.65, "PBEsol": 7.57}, "core's_part_of_a_in_HSE06_MHz": 0.2, "axial_b_MHz": {"HSE06": 0.39, "DD-PBE0": 0.4, "r²SCAN": 0.49, "PBEsol": 0.4}, "principal_values_in_HSE06_MHz": [6.37, 5.58, 4.81]}, {"nucleus": "¹³⁹La", "count": 1, "role": "the one with the most spin in HSE06", "place_Å": "2.02 2.04 -0.45", "neighbours": "6 O at 2.34 to 2.94 Å and 1 F at 2.72 Å", "spin_on_each_atom": {"HSE06": 0.136, "DD-PBE0": 0.135, "r²SCAN": 0.137, "PBEsol": 0.128}, "spin_in_its_sphere_in_HSE06": {"s": 0.002, "p": 0.006, "d": 0.051, "f": 0.012}, "isotropic_a_MHz": {"HSE06": 52.3, "DD-PBE0": 51.5, "r²SCAN": 61.8, "PBEsol": 56.6}, "axial_b_MHz": {"HSE06": 9.54, "DD-PBE0": 9.85, "r²SCAN": 8.99, "PBEsol": 9.58}, "principal_values_in_HSE06_MHz": [71.4, 43.1, 42.5], "axis_of_b_in_HSE06": "0.74 -0.55 -0.39"}, {"nucleus": "¹³⁹La", "count": 1, "place_Å": "2.07 -0.07 -3.49", "from_the_nearest_atom_with_the_most_spin_Å": 3.7, "neighbours": "7 O at 2.33 to 2.87 Å", "spin_on_each_atom": {"HSE06": 0.106, "DD-PBE0": 0.105, "r²SCAN": 0.104, "PBEsol": 0.1}, "spin_in_its_sphere_in_HSE06": {"s": 0.001, "p": 0.004, "d": 0.045, "f": 0.008}, "isotropic_a_MHz": {"HSE06": 36.2, "DD-PBE0": 35.8, "r²SCAN": 36.6, "PBEsol": 40.4}, "axial_b_MHz": {"HSE06": 5.06, "DD-PBE0": 5.37, "r²SCAN": 4.96, "PBEsol": 5.79}, "principal_values_in_HSE06_MHz": [46.3, 33.1, 29.2], "axis_of_b_in_HSE06": "0.75 0.41 0.52"}, {"nucleus": "¹³⁹La", "count": 1, "place_Å": "3.81 -1.26 -0.40", "from_the_nearest_atom_with_the_most_spin_Å": 3.76, "neighbours": "7 O at 2.41 to 2.97 Å", "spin_on_each_atom": {"HSE06": 0.112, "DD-PBE0": 0.112, "r²SCAN": 0.112, "PBEsol": 0.107}, "spin_in_its_sphere_in_HSE06": {"s": 0.001, "p": 0.005, "d": 0.042, "f": 0.01}, "isotropic_a_MHz": {"HSE06": 22.1, "DD-PBE0": 21.6, "r²SCAN": 27.4, "PBEsol": 26.9}, "axial_b_MHz": {"HSE06": 9.04, "DD-PBE0": 9.31, "r²SCAN": 8.79, "PBEsol": 8.99}, "principal_values_in_HSE06_MHz": [40.2, 13.2, 12.9], "axis_of_b_in_HSE06": "-0.04 0.90 -0.44"}, {"nucleus": "¹³⁹La", "count": 1, "place_Å": "-0.04 3.30 -3.46", "from_the_nearest_atom_with_the_most_spin_Å": 3.86, "neighbours": "7 O at 2.33 to 2.74 Å", "spin_on_each_atom": {"HSE06": 0.005, "DD-PBE0": 0.005, "r²SCAN": 0.007, "PBEsol": 0.008}, "spin_in_its_sphere_in_HSE06": {"d": 0.003, "f": 0.002}, "isotropic_a_MHz": {"HSE06": 22.1, "DD-PBE0": 22.3, "r²SCAN": 20.5, "PBEsol": 23.2}, "axial_b_MHz": {"HSE06": -0.35, "DD-PBE0": -0.35, "r²SCAN": -0.36, "PBEsol": -0.32}, "principal_values_in_HSE06_MHz": [22.5, 22.3, 21.4], "axis_of_b_in_HSE06": "-0.36 0.27 0.89"}, {"nucleus": "¹³⁹La", "count": 1, "place_Å": "3.94 -3.61 -3.46", "from_the_nearest_atom_with_the_most_spin_Å": 6.68, "neighbours": "7 O at 2.33 to 2.74 Å", "spin_on_each_atom": {"HSE06": 0.005, "DD-PBE0": 0.005, "r²SCAN": 0.006, "PBEsol": 0.007}, "spin_in_its_sphere_in_HSE06": {"d": 0.002, "f": 0.002}, "isotropic_a_MHz": {"HSE06": 20.7, "DD-PBE0": 20.9, "r²SCAN": 19.3, "PBEsol": 21.7}, "axial_b_MHz": {"HSE06": -0.36, "DD-PBE0": -0.36, "r²SCAN": -0.38, "PBEsol": -0.35}, "principal_values_in_HSE06_MHz": [21.2, 20.9, 20.0], "axis_of_b_in_HSE06": "0.05 -0.42 0.91"}, {"nucleus": "¹⁷O", "count": 1, "place_Å": "1.90 2.17 -2.83", "from_the_nearest_atom_with_the_most_spin_Å": 2.39, "neighbours": "4 La at 2.33 to 2.39 Å", "spin_on_each_atom": {"HSE06": 0.074, "DD-PBE0": 0.074, "r²SCAN": 0.069, "PBEsol": 0.063}, "spin_in_its_sphere_in_HSE06": {"p": 0.015}, "isotropic_a_MHz": {"HSE06": -2.04, "DD-PBE0": -1.92, "r²SCAN": -4.0, "PBEsol": -0.03}, "core's_part_of_a_in_HSE06_MHz": 2.73, "axial_b_MHz": {"HSE06": -3.94, "DD-PBE0": -3.94, "r²SCAN": -3.93, "PBEsol": -2.99}, "principal_values_in_HSE06_MHz": [-9.91, 1.99, 1.8], "axis_of_b_in_HSE06": "0.83 -0.46 0.32", "quadrupole_coupling_eQVzz/h_MHz": {"HSE06": 0.88, "DD-PBE0": 0.88, "r²SCAN": 0.82, "PBEsol": 0.74}, "η_in_HSE06": 0.59}], "agreement_between_methods": {"about": "Each is against HSE06. The overlap is 1 − Σ|s − s′|/Σ(|s| + |s′|) over all atoms, and is 1 where their spins are the same. The counts and the mean are over the shells above that have a principal value of 5 MHz or more in HSE06, and the mean is of the changes' sizes, in the principal value whose axis lies nearest to that of HSE06's largest. DD-PBE0 has nearly HSE06's share of exact exchange in this host, so their agreement is little test.", "DD-PBE0": {"overlap_of_the_atoms'_spins": 1.0, "shells_with_the_same_sign_of_a": "8 of 8", "same_strongest_shell": true, "mean_change_in_the_largest_principal_value_percent": 1}, "r²SCAN": {"overlap_of_the_atoms'_spins": 0.97, "shells_with_the_same_sign_of_a": "8 of 8", "same_strongest_shell": true, "mean_change_in_the_largest_principal_value_percent": 11}, "PBEsol": {"overlap_of_the_atoms'_spins": 0.93, "shells_with_the_same_sign_of_a": "8 of 8", "same_strongest_shell": true, "mean_change_in_the_largest_principal_value_percent": 14}}, "host_crystal": {"space_group": "P-3m1", "primitive_cell_Å": ["3.9352 0.0000 0.0000", "-1.9676 3.4080 0.0000", "0.0000 0.0000 6.1270"], "supercell_matrix": [[2, 4, 0], [2, -2, 0], [-1, -2, -2]], "nearest_image_Å": 13.6}, "run_times": ["a rough start in PBEsol or PBEsol+U, an HSE06 relaxation, and the couplings in HSE06 and then in the three other methods, in VASP (120 atoms): 8,927 s on 16 vCPUs (AMD EPYC)."]}